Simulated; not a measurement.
{"formula": "CsCoCrF6", "space_group": "C2/m", "property": "magnetic ordering temperature, exchange couplings and magnons", "method": {"name": "r²SCAN+U (U = 2.3 eV on Co and 1 eV on Cr) fit to collinear orders' energies, with a classical Monte Carlo", "program": "The DFT code and UppASD 6.0.2", "known_error": "On oxides and fluorides with a U it was mostly too low, and came within a quarter of the measured ordering temperature for 7 of 9 in our first test but only 1 of 11 in a second, where it gave 0.1 to 2 times the measured one, and it was far too high for a ferromagnetic iodide."}, "notes": ["The couplings are from the energies of collinear orders, with the relaxed crystal held. 14 runs were made, in cells of up to 36 atoms. The k-meshes have 24 to 48 points.", "The Curie–Weiss temperature is much rougher than an ordering temperature, and can have the wrong sign where couplings compete.", "A coupling's neighbours are the number of such pairs that an atom of its first site has, on average.", "With the same couplings, quantum spins S would have mean-field and Curie–Weiss temperatures (S + 1)/S times as large as these classical ones.", "With a U the couplings and magnons may still be too strong. Classical spins order too low, which can hide that in the temperature.", "An element's sites are numbered as they come in the structure.", "The remaining notes are on the crystal's structure and ground state.", "In our tests on five chlorides and bromides, the gap in r²SCAN with a U was up to 1.5 eV too narrow. We have tested no fluoride, whose gap may be several eV too narrow.", "r²SCAN+U can choose the wrong magnetic order, or give one to a crystal that really has none.", "With a U, an order of the d orbitals can distort a crystal far more than it really does."], "caution": "Some of these results are doubtful; see the notes after them.", "structure": {"cell": {"a": 12.723, "b": 7.327, "c": 7.307, "beta": 124.87}, "sites": [["Cs", "4i", 0.3793, 0, 0.6327], ["Co", "4e", 0.25, 0.25, 0], ["Cr", "2a", 0, 0, 0], ["Cr", "2c", 0, 0, 0.5], ["F", "4i", 0.0598, 0, 0.3095], ["F", "4i", 0.3262, 0, 0.0708], ["F", "8j", 0.1223, 0.1858, 0.0756], ["F", "8j", 0.1223, 0.1859, 0.6688]], "relaxed_in": "r²SCAN+U (U = 2.3 eV on Co and 1 eV on Cr)", "starting_structure": "a calculated one from the Materials Project"}, "values": {"curie_temperature_K": 5.9, "mean_field_temperature_K": 19, "curie_weiss_temperature_K": -30, "model_keeps_the_order": true, "magnon_bandwidth_meV": null, "mean_spins_with_what_they_induce_μB": {"Co": 3.0, "Cr2": 3.0, "Cr1": 3.0}, "chief_couplings": [{"pair": "Cr2–Cr1", "distance_Å": 3.65, "neighbours": 2, "spins": "parallel", "J_meV": -0.47}, {"pair": "Co–Co", "distance_Å": 3.66, "neighbours": 2, "spins": "parallel", "J_meV": -1.34}, {"pair": "Co–Cr1", "distance_Å": 3.67, "neighbours": 2, "spins": "opposed", "J_meV": -2.16}, {"pair": "Co–Cr1", "distance_Å": 6.35, "neighbours": 2, "spins": "opposed", "J_meV": 0.06}, {"pair": "Co–Cr2", "distance_Å": 3.68, "neighbours": 2, "spins": "opposed", "J_meV": -0.88}]}, "ground_state": {"method": "r²SCAN+U", "program": "dft", "energy_above_hull_meV_per_atom": 0, "magnetic_order": "ferrimagnetic"}, "notes_on_the_results": {"notes": ["They are fitted to E = −Σ J e·e over pairs of unit vectors, so a positive J favours parallel spins. There are 7 couplings, out to 6.3 Å, which take in those of longer bonds. Of the couplings, 2 are too small to tell from none, and taken as none. The fit has no separate term for 2 bonds within that reach, the shortest at 6.35 Å, so their couplings are either missing or taken in by others. The fit misses the energies by 0.02 meV per spin, where those energies span 6.0 meV per spin.", "All of one atom's couplings add up to: Co +3.28, Cr2 +2.60, Cr1 +7.46 meV. In such a sum each counts as positive where it favours this order. In the model, parallel spins lie 6.0 meV per spin above this order, with the structure held.", "This order isn't quite stable in the model, but cooling it in UppASD finds nothing that is lower by a thousandth of its energy.", "In one direction its order has next to no stiffness, since its layers or chains are hardly coupled or since couplings cancel, and a lone layer or chain of such spins never quite orders. So the Monte Carlo's figure is only an estimate: the temperature at which the order spreads across the finite sample that was simulated, or across one of its layers. Whether and where the real crystal orders would depend on its anisotropy and on quantum fluctuations, which are left out. Couplings that oppose this order cancel 32% of those that favour it. The Monte Carlo's figure is sensitive to errors in that share.", "Since this order isn't stable in the model, it has no magnons.", "The remaining notes are on the crystal's structure and ground state.", "The crystal's relaxation began in space group Imma with 18 atoms in the primitive cell, and didn't keep that symmetry.", "In rougher runs, whose k-points may differ, another magnetic order lies only 2.2 meV per Co or Cr atom above the one that is given, and has a gap in r²SCAN+U that is about 0.4 eV wider."]}, "run_times": {"this_property": ["r²SCAN+U single point, 4 runs (18 atoms, 48 k-points, spin-polarised): 45 to 63 s each on 4 vCPUs (Intel Xeon), summing to 3.5 min.", "r²SCAN+U single point, 10 runs (spin-polarised): from 26 s to 49 s (both of those: 36 atoms, 24 k-points) on 16 vCPUs (Intel Xeon), summing to 5.8 min.", "UppASD, classical Heisenberg Monte Carlo temperature scan with the model's ground state (4 spins and 16 couplings per cell, supercells of some thousands of spins): 37 s on 16 vCPUs (AMD EPYC).", "Together these used 1.9 vCPU-hours."]}}